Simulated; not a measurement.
{"formula": "Li13P4N10Br3", "space_group": "Fm-3m", "property": "refractive index and optical absorption", "method": {"name": "r²SCAN by independent particles, moved to HSE06's gap, without excitons, local fields, phonons or spin–orbit coupling", "program": "dft", "known_error": "In our tests on 54 crystals with direct gaps over 1.2 eV, it missed the refractive index measured below the gap by 3% on average, while Abbe numbers were about a quarter too high, and absorption near the edge was often only half the measured."}, "notes": ["The onsets rest on HSE06's gap, which is too narrow in such halides, and leave out excitons, which lower a real edge and so take back part of that error. In our tests on five, that gap lay from 1.5 eV under the measured edge of absorption to 0.3 above it.", "The remaining notes are on the crystal's structure and ground state.", "The gap in r²SCAN is typically 20 to 30% too narrow, by our tests."], "structure": {"cell": {"a": 13.992}, "sites": [["Li", "24e", 0.1417, 0, 0], ["Li", "32f", 0.3666, 0.3666, 0.3666], ["Li", "48h", 0, 0.1821, 0.1821], ["P", "32f", 0.1779, 0.1779, 0.1779], ["N", "32f", 0.1131, 0.1131, 0.1131], ["N", "48g", 0.1144, 0.25, 0.25], ["Br", "24e", 0.3154, 0, 0]], "relaxed_in": "r²SCAN", "starting_structure": "a measured one from the Crystallography Open Database"}, "values": {"refractive_index_at_long_wavelengths": 1.89, "electronic_permittivity": 3.59, "refractive_index_at_589_nm": 1.92, "abbe_number": 42, "onset_of_direct_absorption_at_1_per_μm_eV": 5.83, "onset_above_band_gap_eV": 1.09, "onset_of_direct_absorption_at_10_per_μm_eV": 6.75, "direct_absorption_at_589_nm_per_μm": 0, "efficiency_of_an_ideal_solar_cell_0.5_μm_thick_by_direct_absorption_percent": 0.0}, "ground_state": {"method": "r²SCAN", "program": "dft", "energy_above_hull_meV_per_atom": 0, "magnetic_order": "none"}, "notes_on_the_results": {"notes": ["Every transition is moved up by 0.84 eV, which makes the least direct gap 4.85 eV, as in HSE06. The band gap in HSE06 is 4.74 eV, and without phonons nothing is absorbed between the two.", "The transition across r²SCAN's least direct gap, at Γ, is forbidden or nearly so: its Kane energy 2|p|²/m is under 0.01 eV. The first transition at that point whose mean Kane energy is 1 eV or more lies 1.80 eV higher.", "Direct absorption that is under 1 per μm, but can still matter in a thick piece, begins at the least direct gap of 4.85 eV.", "Up to 12 eV, the mean ε₂, smoothed by 0.1 eV, has peaks of 4.9 at 7.7 eV and 6.7 at 10.1 eV."]}, "run_times": {"this_property": ["HSE06 single point with band energies (60 atoms, 2×2×2 k-mesh, bands at 1 k-point): 17 s on 16 vCPUs (Intel Xeon Platinum 8488C).", "r²SCAN single point with independent-particle optics (60 atoms, 3×3×3 k-mesh, 287 bands, k·p interpolation between the k-points): 1.8 min on 4 vCPUs (AMD EPYC).", "r²SCAN single point with independent-particle optics (60 atoms, 3×3×3 k-mesh, 1 k-point for the optics, 95 empty bands): 41 s on 4 vCPUs (AMD EPYC).", "Together these used 14 vCPU-minutes."]}}